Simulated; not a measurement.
{"property": "capture of carriers at a defect's level", "host": "silicon", "formula": "Si", "space_group": "Fd-3m", "defect": "C on a site of Si next to N on a site of Si", "symbol": "C_Si–N_Si", "level": "(0/-1)", "series": ["Capture at the levels of C_Si–N_Si in silicon", "Capture at the (0/-1) level of C_Si in silicon, alone and with a neighbouring defect", "Capture at the (0/-1) level of N_Si in silicon, alone and with a neighbouring defect"], "method": "Every value is calculated by DFT, and not measured, in our plane-wave PAW DFT code. Each is under its method's name: the screened hybrid HSE06; DD-r²SCAN, which is r²SCAN with a share of 1/ε∞ = 0.089 of unscreened exact exchange; the middle-range hybrid HISS; or plain r²SCAN, whose gap is too narrow. The cell has 216 sites, on r²SCAN's lattice, with a shifted 2×2×2 k-mesh and smooth cutoffs centred on 480 eV (HSE06 and HISS) and 510 eV (DD-r²SCAN and r²SCAN). Each charge's start came from a search of many sites, shapes and spins in r²SCAN and HSE06, on an earlier build. HSE06 relaxed those starts. To find two states that a downhill path joins, one charge's structure is then given the other charge and relaxed. Each method relaxed both states at those spins, and followed each along the line through the minima, with closed shells kept unpolarised. Lower electronic states were searched for at both minima's structures, and not at the other points. The points take a looser SCF tolerance than the default, which moved a test's energy by under 0.2 meV. Where the carrier leaves its orbital on the defect, the difference of the two curves is extended as a straight line. Levels have Kumagai and Oba's correction (Phys. Rev. B 89, 195205), and count from that method's own band edges. Cross-sections follow Alkauskas, Yan and Van de Walle (Phys. Rev. B 90, 075202), on each method's anharmonic curves. All take HSE06's electron–phonon coupling with the bands within 26 meV of the edge, uncorrected for the cell's charge, and a point charge's Sommerfeld factor at HSE06's harmonic mean mass. That analysis is by our own code. There is no spin–orbit coupling, dispersion term, vibrational entropy or narrowing of the gap by vibrations.", "lab_check": {"result": "This kind missed most of the marks that were set before it was compared with measurements. Only its levels passed. The figures are HSE06's, mostly for Si, Ge and GaN, and no gate oxide or silicon nitride was checked.", "levels": "Passed in HSE06 and DD-r²SCAN, and missed in the other two. 55 of 57 were found, and missed by 0.13 eV on average (10% of the gap), and by up to 0.67. DD-r²SCAN's missed by 0.13, HISS's by 0.18 and r²SCAN's by 0.28. Differences within a host missed by 0.14 eV, which is 90% of their mean size, though those over 0.2 eV had the right sign in 93% of pairs. The only three in oxides (Ga₂O₃ and ZnO) were all about 0.4 eV too shallow (34 to 71% of their depth). HSE06's gaps of GaN and AlN are 8% too narrow, and the other hybrids' 5 to 16% too wide. Oxides' gaps may be further off.", "relaxation_energies": "Missed. 20 were too large by 0.17 eV on average (53% of the measured mean), as an offset and not a factor, and the other hybrids' were larger still. In GaN about 0.07 eV of that comes from how the measured ones are defined. Changes within a host were good to 28%, and those over 0.1 eV had the right sign in 96% of pairs. Ten phonon energies were 37% too low, largely as they leave out the ions beyond the cell.", "light": "Missed. All 16 energies were too low, by 0.45 eV on average (17%; DD-r²SCAN's missed by 12% and HISS's by 11%) and by up to 1.3 in ZnO, though changes over 0.2 eV within a host all had the right sign. Ten widths in GaN were within 11% on average, but their order was unreliable.", "cross_sections": "Missed badly. 30 of 44 got a value. The 16 that release under three times their relaxation energy were off by a median factor of 10, and by up to 10⁵. The other 14 were off by a median factor of about 6,000, and by up to 10¹⁰ or more, nearly all too low, as were all 7 at attractive centres.", "barriers": "Missed. The cross-sections' own had a value for only 11, which missed by 0.02 eV on average, or as much as their size. Of the 16 classical barriers on the curves, 8 were under 0.1 eV, and the rest were 0.12 to 2.3 eV. So a high barrier or a small cross-section here doesn't show that the real capture is slow."}, "known_error": "A random sample, of 69 levels of 25 defects, was repeated in HSE06 in a cell about twice as large, at one k-point. In gaps over 2 eV the levels moved by 0.3% of the gap on average, the relaxation energies by 1.5% of their mean and the barriers by 5% of theirs. In narrower gaps those were 1.3%, 7% and 27%, the last mostly in a few cases. Cross-sections typically moved under twofold, but at worst by over 10⁵ (in Ge). By the later, fuller set of those repeats, about one in nine distances between the minima, and one in seven Huang–Rhys factors, moved by 10% or more. Searching 26 crossings in all coordinates changed their barriers by about 20% of their mean, and lowered 5 by over 0.1 eV. In a small cell, VASP's HSE06 repeated 172 sums of the two relaxation energies to 0.3% of their mean in the wider gaps, and to 0.5% in the narrower. In one more it ended in another electronic state, and was 55% higher. A barrier that rests on an extended curve is rough. Searching 61 defects again, with three times the random moves, found a lower state at 7 of their 183 stable charges (4%).", "definitions": "Q is the mass-weighted distance along the straight line from the higher charge's minimum (x = 0) to the lower's (x = 1). A charge's relaxation energy is its energy at the other's structure above its own minimum. Its phonon energy is from the cell's curvature along Q about that minimum, and its Huang–Rhys factor counts the phonons in its relaxation. A barrier on the curves is the least classical energy at which the two states meet, with the carrier at its band's edge. Tunnelling or a crossing off the line can make a real activation energy far lower, and a repulsive centre's field adds to it. Marcus's is (released − λ)²/4λ, for the mean relaxation energy λ, where the two are within twofold. A capture is inverted if it releases more than the final charge's relaxation energy. Light's energies are vertical ones, between the level and that band's edge. They're given where they lie in the gap and both charges keep the carrier on the defect, and don't show that it glows. A width is at half height, for a Gaussian. It takes one vibration along the line for all those in the cell, and so is narrower than they would give wherever soft and stiff ones both take part. A cross-section is for direct capture by many phonons alone, into one final structure, and is the coefficient over √(3kT/m), with the density-of-states mass. It leaves out capture through excited or hydrogen-like states, other vibrations, Auger capture and light, so a real one can be far larger. The carrier is taken to be in its band, though many oxides trap holes by themselves. A host's atom between the sites, with an empty site beside it, has sometimes just swung aside by about 1 Å, with its bonds whole. A small v is a vacancy.", "band_gap_eV": {"HSE06": 1.14, "DD-r²SCAN": 1.15, "HISS": 1.42, "r²SCAN": 0.77}, "level_above_valence_band_eV": {"HSE06": 0.58, "DD-r²SCAN": 0.58, "HISS": 0.83, "r²SCAN": 0.36}, "distance_between_the_minima_u½Å": {"HSE06": 0.87, "DD-r²SCAN": 0.85, "HISS": 0.94, "r²SCAN": 0.76}, "longest_move_of_an_atom_Å": {"HSE06": 0.08, "DD-r²SCAN": 0.07, "HISS": 0.07, "r²SCAN": 0.07}, "states": [{"charge": 0, "net_spin_μB": 1, "structure_in_HSE06": "One C lies 0.61 Å from a 4-fold site of Si, with 3 Si at 1.91 Å. One N lies 0.59 Å from a 4-fold site of Si, with 3 Si at 1.83 Å. Those two atoms are 3.56 Å apart.", "relaxation_energy_eV": {"HSE06": 0.12, "DD-r²SCAN": 0.11, "HISS": 0.16, "r²SCAN": 0.08}, "phonon_energy_meV": {"HSE06": 36, "DD-r²SCAN": 36, "HISS": 38, "r²SCAN": 34}, "Huang_Rhys_factor": {"HSE06": 3.3, "DD-r²SCAN": 3.1, "HISS": 4.2, "r²SCAN": 2.3}}, {"charge": -1, "net_spin_μB": 0, "structure_in_HSE06": "One C lies 0.53 Å from a 4-fold site of Si, with 3 Si at 1.86 Å. One N lies 0.63 Å from a 4-fold site of Si, with 3 Si at 1.82 Å. Those two atoms are 3.52 Å apart.", "relaxation_energy_eV": {"HSE06": 0.12, "DD-r²SCAN": 0.11, "HISS": 0.17, "r²SCAN": 0.09}, "phonon_energy_meV": {"HSE06": 37, "DD-r²SCAN": 37, "HISS": 41, "r²SCAN": 36}, "Huang_Rhys_factor": {"HSE06": 3.2, "DD-r²SCAN": 3.1, "HISS": 4.1, "r²SCAN": 2.4}}], "electron_capture": {"reaction": "C_Si–N_Si(0) + e⁻ → C_Si–N_Si(-1)", "centre": "neutral", "energy_released_eV": {"HSE06": 0.56, "DD-r²SCAN": 0.57, "HISS": 0.59, "r²SCAN": 0.41}, "barrier_on_the_curves_eV": {"HSE06": 0.56, "DD-r²SCAN": 0.64, "HISS": 0.32, "r²SCAN": 0.4}, "Marcus's_barrier_eV": {"HSE06": 0.41, "DD-r²SCAN": 0.46, "HISS": 0.28, "r²SCAN": 0.32}, "emitted_light_eV": {"HSE06": 0.44, "DD-r²SCAN": 0.45, "HISS": 0.43, "r²SCAN": 0.33}, "its_width_at_0_K_eV": {"HSE06": 0.15, "DD-r²SCAN": 0.15, "HISS": 0.19, "r²SCAN": 0.13}, "absorbed_light_that_frees_the_carrier_eV": {"HSE06": 0.68, "DD-r²SCAN": 0.68, "HISS": 0.75, "r²SCAN": 0.49}, "doubts_on_the_cross_section": "In HSE06 the capture releases over three times its relaxation energy, where one vibration gives far too little, and other routes usually take over.", "direct_multiphonon_cross_section_at_300_K_cm²": {"HSE06": 8.2e-19, "DD-r²SCAN": 3.5e-19, "HISS": 1.5e-17, "r²SCAN": 1.1e-17}, "its_range_among_the_hybrids_in_decades": 1.6, "in_HSE06": {"coupling_eV_per_u½Å": 0.025, "coupling_taken_at": "C_Si–N_Si(-1)", "Sommerfeld_factor_at_300_K": 1.0, "coefficient_at_300_K_cm³_per_s": 1.7e-11, "cross_section_cm²": {"150 K": 1.7e-19, "450 K": 3.6e-18}, "its_activation_energy_near_300_K_eV": 0.08}}, "hole_capture": {"reaction": "C_Si–N_Si(-1) + h⁺ → C_Si–N_Si(0)", "centre": "attractive", "energy_released_eV": {"HSE06": 0.58, "DD-r²SCAN": 0.58, "HISS": 0.83, "r²SCAN": 0.36}, "barrier_rests_on_an_extended_curve_in": "HSE06, DD-r²SCAN, HISS and r²SCAN", "barrier_on_the_curves_eV": {"HSE06": 0.69, "DD-r²SCAN": 0.56, "HISS": 0.98, "r²SCAN": 0.29}, "Marcus's_barrier_eV": {"HSE06": 0.45, "DD-r²SCAN": 0.48, "HISS": 0.67, "r²SCAN": 0.24}, "emitted_light_eV": {"HSE06": 0.46, "DD-r²SCAN": 0.47, "HISS": 0.67, "r²SCAN": 0.28}, "its_width_at_0_K_eV": {"HSE06": 0.15, "DD-r²SCAN": 0.15, "HISS": 0.19, "r²SCAN": 0.12}, "absorbed_light_that_frees_the_carrier_eV": {"HSE06": 0.7, "DD-r²SCAN": 0.69, "HISS": 1.0, "r²SCAN": 0.45}, "doubts_on_the_cross_section": "In HSE06 the capture releases over three times its relaxation energy, where one vibration gives far too little, and other routes usually take over. An attractive centre often captures much faster through its hydrogen-like states.", "direct_multiphonon_cross_section_at_300_K_cm²": {"HSE06": 6.8e-18, "DD-r²SCAN": 1.7e-17, "HISS": 1.1e-19, "r²SCAN": 1.7e-15}, "its_range_among_the_hybrids_in_decades": 2.2, "in_HSE06": {"coupling_eV_per_u½Å": 0.052, "coupling_taken_at": "C_Si–N_Si(0)", "Sommerfeld_factor_at_300_K": 6.9, "coefficient_at_300_K_cm³_per_s": 1.1e-10, "cross_section_cm²": {"150 K": 2.1e-18, "450 K": 2.5e-17}, "its_activation_energy_near_300_K_eV": 0.07}}, "agreement_between_methods": {"the_level_lies": {"in the gap's upper half": "HSE06, DD-r²SCAN and HISS", "in the gap's lower half": "r²SCAN"}, "the_lower_barrier_on_the_curves_is": {"the electron's": "HSE06 and HISS", "the hole's": "DD-r²SCAN and r²SCAN"}, "the_electron's_capture_is": {"inverted": "HSE06, DD-r²SCAN, HISS and r²SCAN"}, "the_hole's_capture_is": {"inverted": "HSE06, DD-r²SCAN, HISS and r²SCAN"}, "range_of_λ_among_the_hybrids_as_percent_of_its_mean": 39}, "atoms_in_HSE06": {"orbital_that_takes_the_carrier": "By Löwdin's projections at x = 0.5 and one k-point, which can make like atoms differ, it has 48% on C1 (mostly p), 6% on Si8 (mostly p), 6% on Si9 (mostly p) and 6% on Si7 (mostly p), and 8% on the half of the atoms that is furthest from the defect.", "bonds_and_near_distances_that_change_most_Å_from_0_to_-1": ["Si5–C1 1.907 → 1.858", "Si6–C1 1.907 → 1.858", "Si4–C1 1.907 → 1.858", "Si4–Si7 2.375 → 2.363", "Si9–Si5 2.375 → 2.363", "Si8–Si6 2.375 → 2.363"], "columns": "atom | place at x = 0, in Å from the defect's middle | move to x = 1, in Å | moments at x = 0 and 1, in μB", "nearest_atoms": ["C1 | -1.03 1.03 1.03 | 0.04 -0.04 -0.04 | 0.49 0.00", "N1 | 1.03 -1.03 -1.03 | 0.02 -0.02 -0.02 | 0.01 0.00", "Si1 | 1.92 -1.92 0.31 | 0.00 0.00 0.00 | 0.00 0.00", "Si2 | 1.92 0.31 -1.92 | 0.00 0.00 0.00 | 0.00 0.00", "Si3 | -0.31 -1.92 -1.92 | 0.00 0.00 0.00 | 0.00 0.00", "Si4 | 0.39 1.93 1.93 | -0.04 -0.03 -0.03 | 0.04 0.00", "Si5 | -1.93 -0.39 1.93 | 0.03 0.04 -0.03 | 0.04 0.00", "Si6 | -1.93 1.93 -0.39 | 0.03 -0.03 0.04 | 0.04 0.00", "Si7 | -0.72 3.41 3.41 | 0.03 -0.01 -0.01 | 0.04 0.00", "Si8 | -3.41 3.41 0.72 | 0.01 -0.01 -0.03 | 0.04 0.00", "Si9 | -3.41 0.72 3.41 | 0.01 -0.03 -0.01 | 0.04 0.00"]}, "curves_in_HSE06": {"columns": "x | Q in u½Å | the cell's energy in eV above its own minimum, of C_Si–N_Si(0) | of C_Si–N_Si(-1). Brackets mark a point that the curve leaves out, as one charge's electrons are changing their state there or before it, and a dash one that wasn't obtained.", "points": ["-4.97 | -4.34 | 2.576 | (3.338)", "-3.56 | -3.11 | 1.382 | 2.089", "-2.28 | -1.99 | 0.589 | 1.158", "-1.09 | -0.95 | 0.138 | 0.498", "0.00 | 0.00 | 0.000 | 0.120", "0.25 | 0.22 | 0.007 | 0.068", "0.50 | 0.44 | 0.029 | 0.031", "0.75 | 0.65 | 0.066 | 0.008", "1.00 | 0.87 | 0.118 | 0.000", "2.07 | 1.80 | 0.497 | 0.147", "3.14 | 2.74 | (1.103) | 0.609", "4.22 | 3.68 | – | 1.404", "5.35 | 4.67 | – | 2.598"]}, "host_crystal": {"primitive_cell_Å": ["0.0000 2.7221 -2.7221", "-2.7221 -2.7221 0.0000", "0.0000 2.7221 2.7221"], "supercell_matrix": [[-3, -6, -3], [-3, 0, 3], [-3, 0, -3]], "nearest_image_Å": 16.3, "means_over_directions_in_HSE06": {"optical_permittivity": 11.22, "static_permittivity": 11.2}, "masses_of_one_band_and_valley_in_HSE06": {"electron": {"density_of_states": 0.32, "harmonic_mean": 0.26}, "hole": {"density_of_states": 0.57, "harmonic_mean": 0.22}}}, "run_times": ["HSE06 relaxation and search for lower electronic states in our DFT code, 3 runs (216 atoms): 42 to 58 s each on one H100.", "HSE06 in our DFT code: both charges' relaxations, the points of both curves, and the searches for lower electronic states (216 atoms): 549 s on one H100.", "HSE06 relaxation of the perfect supercell, and band edges in the primitive cell, in our DFT code (216 atoms): 28 s on one H200.", "HSE06 electron–phonon couplings with the band edges in our DFT code (216 atoms): 544 s on one H100.", "DD-r²SCAN in our DFT code: both charges' relaxations, the points of both curves, and the searches for lower electronic states (216 atoms): 707 s on one H100.", "DD-r²SCAN relaxation of the perfect supercell, and band edges in the primitive cell, in our DFT code (216 atoms): 21 s on one H200.", "HISS in our DFT code: both charges' relaxations, the points of both curves, and the searches for lower electronic states (216 atoms): 514 s on one H100.", "HISS relaxation of the perfect supercell, and band edges in the primitive cell, in our DFT code (216 atoms): 29 s on one H200.", "r²SCAN in our DFT code: both charges' relaxations, the points of both curves, and the searches for lower electronic states (216 atoms): 3,720 s on 32 vCPUs (AMD EPYC 9755).", "r²SCAN relaxation of the perfect supercell, and band edges in the primitive cell, in our DFT code (216 atoms): 48 s on 32 vCPUs (AMD EPYC)."]}